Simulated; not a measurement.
{"formula": "NaNp2Cl8", "space_group": "P-1", "property": "effective masses", "method": {"name": "r²SCAN+rVV10 without spin–orbit coupling or phonons, as the bare bands' conductivity masses, averaged over each edge's carriers at 300 K", "program": "The DFT code and BoltzTraP2 26.3.1"}, "notes": ["A carrier's mass is the harmonic mean over directions.", "The distance to the next band is the least at one k-point, among the states within 0.1 eV of the edge.", "A density-of-states mass is that of one band with both spins which would hold as many carriers.", "The moments are held in their order, which a real crystal may have lost at 300 K. Another order, even of nearly the same energy, can halve or double a heavy mass.", "Values are capped at 50 mₑ. A heavier mass is only rough, and the interpolation's noise can make it far too light.", "In reality an actinide's 5f bands are much changed by spin–orbit coupling and by correlation, which are left out, so the figures for any edge that is made of them are only a rough guide.", "Coordinates of k are in the reciprocal axes of the conventional cell.", "The remaining notes are on the crystal's structure and ground state.", "A partly filled 5f shell has several states in r²SCAN, and a calculation can end in one that is up to 0.1 eV per atom above the lowest, with another gap and another ranking of the magnetic orders. An order of the 5f electrons can distort a crystal far more here than it really does: in our tests it strained a cubic one by 3.5%.", "The ground state's moments on neptunium are the spins alone, without the orbital moments that spin–orbit coupling brings. The real moments on neptunium, and their order, may be quite different, or they may vanish.", "r²SCAN puts the filled 5f levels of neptunium too high and the empty ones too low, so the real gap may be much wider than r²SCAN's, as it was by 1.5 to 2 eV in our tests of three dioxides.", "r²SCAN+rVV10 can choose the wrong magnetic order, or give one to a crystal that really has none."], "caution": "Some of these results are doubtful; see the notes after them.", "values": {"electron_mass_mₑ": 14, "electron_masses_by_direction_mₑ": {"at 3° from the normal to the bc plane": 6.7, "at 2° from c": 16, "at 2° from the normal to the ac plane": "over 50"}, "electron_density_of_states_mass_mₑ": 5.9, "effective_density_of_conduction_states_at_300_K_per_cm3": 3.6e+20, "conduction_bottom_at": "zone-boundary point k = (0.5, 0, 0)", "distance_to_the_next_conduction_band_of_its_spin_eV": 0.96, "distance_to_the_conduction_bottom_of_the_other_spin_eV": 1.87, "hole_mass_mₑ": "over 50", "hole_masses_by_direction_mₑ": {"at 18° from [10−1]": "over 50", "at 17° from b": "over 50", "at 15° from [1−11]": "over 50"}, "hole_density_of_states_mass_mₑ": 16, "effective_density_of_valence_states_at_300_K_per_cm3": 1.6e+21, "valence_top_at": "zone-boundary point k = (0.5, 0.5, 0.5)", "distance_to_the_next_valence_band_of_its_spin_eV": 0.41, "distance_to_the_valence_top_of_the_other_spin_eV": 1.81}, "structure": {"cell": {"a": 6.719, "b": 6.854, "c": 7.004, "alpha": 77.52, "beta": 76.43, "gamma": 83.24}, "sites": [["Na", "1a", 0, 0, 0], ["Np", "2i", 0.308, 0.4474, 0.3138], ["Cl", "2i", 0.0694, 0.3471, 0.6991], ["Cl", "2i", 0.1234, 0.1633, 0.2557], ["Cl", "2i", 0.3739, 0.722, 0.9589], ["Cl", "2i", 0.4183, 0.7477, 0.4596]], "relaxed_in": "r²SCAN+rVV10", "starting_structure": "a calculated one from the Open Quantum Materials Database"}, "ground_state": {"method": "r²SCAN+rVV10", "program": "dft", "energy_above_hull_meV_per_atom": 44, "magnetic_order": "ferromagnetic", "kind_of_order_is_decided_in_this_method": false}, "notes_on_the_results": {"notes": ["Electrons, whose edge lies at the zone-boundary point k = (0.5, 0, 0): 6.68 mₑ at 3° from the normal to the bc plane, 16.1 at 2° from c and 130 at 2° from the normal to the ac plane, with a harmonic mean of 13.7. Their density-of-states mass, that of one band with both spins which would hold as many carriers as all their valleys do, is 5.86 mₑ. At the edge's own wavevector, the next band of its spin lies 1.09 eV higher. Among the states within 0.1 eV of the edge, that vertical distance falls to about 0.96 eV. The other spin's edge lies about 1.87 eV higher.", "Holes, whose edge lies at the zone-boundary point k = (0.5, 0.5, 0.5): 70 mₑ at 18° from [10−1], 120 at 17° from b and 200 at 15° from [1−11], with a harmonic mean of 110. Their density-of-states mass, that of one band with both spins which would hold as many carriers as all their valleys do, is 16.2 mₑ. At the edge's own wavevector, the next band of its spin lies 0.54 eV lower. Among the states within 0.1 eV of the edge, that vertical distance falls to about 0.41 eV. The other spin's edge lies about 1.81 eV lower.", "HSE06 puts the valence top at zone-boundary point k = (0, 0.5, 0), so the holes' masses may differ from these.", "The gap of these bands, 0.13 eV, is well under HSE06's, 0.42, so their edges may be other states than the real ones, or have other shapes.", "The remaining notes are on the crystal's structure and ground state.", "The crystal's relaxation began in space group C2/m with 11 atoms in the primitive cell, and didn't keep that symmetry.", "The magnetic order is undecided, since the lowest states are too close to rank with confidence."], "on_the_method": {"known_error": "We have no test on magnets or on bands as narrow as its electrons' and holes', whose masses depend strongly on the functional, and whose real carriers often hop as small polarons."}}, "run_times": {"this_property": ["r²SCAN+rVV10 single point with band energies, 4 runs (11 atoms, 150 k-points, spin-polarised): from 92 s (bands at 96 k-points) to 3.4 min (bands at 92 k-points) on 16 vCPUs, summing to 9.2 min.", "BoltzTraP2, band interpolation and Boltzmann transport (11 atoms, 3 bands, 148 irreducible k-points): 5 s on 4 vCPUs (AMD EPYC).", "Together these used 2.5 vCPU-hours."]}}